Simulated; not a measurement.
{"property": "formation energy and charge levels of a defect in a 2D semiconductor or insulator", "host": "monolayer WS₂ (2H)", "formula": "WS2", "defect": "vanadium (V) on a site of W", "symbol": "V_W", "series": ["Atoms on a site of W, in monolayer WS₂, with what is put in changing", "Monolayers with V on the site of a cation, with the host changing", "V_W in monolayer WS₂, with the biaxial strain changing"], "method": "Plane-wave PAW DFT in our DFT code, on a free-standing monolayer that repeats only in its plane, with no symmetry and no vibrations. r²SCAN+rVV10 made 64 rough relaxations in a cell of 48 sites at one k-point, from different sites, remade bonds, random moves and net spins, and from the lowest neutral shapes among 120 relaxations in the learned potential PET-MAD and in another. r²SCAN+rVV10 relaxed the lowest few at each charge in the main cell of 108 sites at Γ, and HSE06, which has no dispersion here, relaxed the lowest few of those, and each charge's shape at the next. r²SCAN+rVV10 also tried HSE06's lowest. rev-vdW-DF2 relaxed only r²SCAN+rVV10's lowest, or failing that HSE06's. Each of these three functionals has its own lattice, which is held. Forces were brought under 0.025 eV/Å. The charges from −2 to +2 were tried. The screened hybrid is a single point on HSE06's structure. It is r²SCAN with a share of exact exchange that follows the sheet's calculated screening, from 7% at short range to 100% at long range. Spin–orbit coupling is only in the values that name it, which are single points with any moment along the normal. Each listed charge's lowest state in the main cell was tested by our DFT code's search for lower electronic states. A charged cell is corrected to a lone defect by our own form of the dielectric-slab correction (after Komsa and others, Phys. Rev. X 4, 031044), with r²SCAN+rVV10's static polarisabilities and the far atoms' potentials. The large cell has 243 sites.", "lab_check_and_known_error": "This kind missed its lab check for levels, sites and ionisation energies, and passed it for the type of doping. The levels were measured by tunnelling in Mo and W dichalcogenides on substrates, while these sheets are free, and are themselves uncertain by 0.1 to 0.35 eV. With spin–orbit shifts added, HSE06's one-electron levels missed 21 measured depths by 0.30 eV on average (14% of the gap, against a mark of 10%), mostly by being shallower, and ordered 87% of clearly different pairs rightly. Its charge transition levels missed 12 by 0.29 eV (15%), the screened hybrid's by 0.27 (14%), and both ordered only 55% rightly. HSE06 had the measured type of doping in 24 of 26 cases, and the site, shape or spin in 10 of 14, some of them measured on thicker crystals, and two hosts' ionisation energies missed by 3% on average. Before doubtful measurements were set aside those were 25 of 29, 10 of 15 and, for three hosts, 6%. No formation energy was checked against a measurement. In r²SCAN+rVV10, and mostly in Mo and W dichalcogenides, a cell about twice as large moved formation energies and levels by 0.02 eV on average (under 1% of the mean energy or gap), though a shallow carrier's can move by 0.2. In that functional VASP repeated 49 formation energies to 0.02 eV on average (0.7% of their mean size), and 99 levels to under 0.01 eV (0.3% of the gap). In 59 cases from across this kind, a search with three times the starts found an HSE06 state that was over 0.1 eV lower (4% of a typical gap) at 10 of 195 charges, by up to 0.85 eV, though at none in a Mo or W dichalcogenide.", "definitions": "A defect counts as named while its guests stay near their sites and no other atom leaves its own by most of a bond. Other defects of the same atoms, such as swaps, weren't searched in full. Charge transition levels are thermodynamic, between the lowest shapes and spins found at each charge, and include the weakly screened energy of charging a sheet in vacuum. Of the band gaps, only the screened hybrid's and G₀W₀'s have that energy too, so a level just beyond another method's edge (a negative depth) can be inside a free sheet's gap. The screened hybrid's depths can be a few tenths of an eV too large, as its gap is mostly wider than G₀W₀'s and lacks spin–orbit coupling. A substrate or a dielectric would narrow the gap, and make donors and acceptors shallower. A carrier spreads over the cell if its mean weight on the outer half of the atoms is over 60% of that on all. A charge that is only such a carrier isn't counted, and a method that doesn't hold a charge has no value for its levels. A defect that is positive at mid-gap acts as a donor, and one that is negative as an acceptor, while a neutral one may still be a deep trap. There two charges are given where a level lies within 0.1 eV, and a neutral defect's spread carrier counts as given up. The screening length is 2π times the in-plane polarisability. One-electron levels are Kohn–Sham eigenvalues above that method's valence band, aligned by the far atoms with no charge correction. They're among the ten bands on either side of the last filled one, less those that spread over the cell. Without spin or spin–orbit coupling each holds two electrons. HSE06's solid reservoirs have r²SCAN+rVV10's cells, which are scaled to its own minimum unless they hold layers, chains or molecules. In a limit that is rich in one of the host's elements, the monolayer sets the other's, and no further compound is considered. A method in which the monolayer is unstable against its elements has no such limits. Heights count from the bent sheet, and nearest atoms are in Å from the defect's middle, with z along the normal. Moments are Hirshfeld's. A small v is a vacancy.", "notes": ["HSE06 suits metals poorly, so its formation energies that rest on metallic vanadium are less sure, though the levels don't rest on that. In HSE06, r²SCAN+rVV10 and rev-vdW-DF2 that metal has a cohesion of about 3.5, 4.9 and 5.6 eV an atom.", "V_W(+1) is counted, in r²SCAN+rVV10 and the runs that start from it, with a net spin of 0 μB.", "At the charge +2, HSE06 didn't hold a further hole at the defect.", "At the charge -2, r²SCAN+rVV10 didn't hold a further electron at the defect."], "host_values": {"lattice_constants_Å": {"HSE06": [3.159], "r²SCAN+rVV10": [3.17], "rev-vdW-DF2": [3.173]}, "bonds_in_HSE06_Å": {"W–S": [2.4]}, "band_gap_eV": {"HSE06": 2.36, "screened hybrid": 2.93, "r²SCAN+rVV10": 1.97, "rev-vdW-DF2": 1.86, "r²SCAN+rVV10 with spin–orbit coupling": 1.71, "G₀W₀ from r²SCAN, on HSE06's structure": 2.7}, "valence_band_from_the_vacuum_eV": {"HSE06": -6.11, "screened hybrid": -6.43, "r²SCAN+rVV10": -5.95, "rev-vdW-DF2": -5.93, "r²SCAN+rVV10 with spin–orbit coupling": -5.72}, "static_screening_length_in_r²SCAN+rVV10_Å": 37.7, "formation_energy_eV_per_formula_unit": {"HSE06": -2.74, "r²SCAN+rVV10": -2.55, "rev-vdW-DF2": -2.49}}, "formation_energy_when_neutral_eV": {"from non-magnetic bcc V and bcc W": {"HSE06": 0.04, "r²SCAN+rVV10": -0.05, "rev-vdW-DF2": 0.07, "r²SCAN+rVV10 in the large cell": -0.06}, "on the two limits": "They are lower bounds, since a guest's own compounds with the host's elements may form first, which can raise them by several eV.", "W-rich, with V from non-magnetic bcc V": {"HSE06": 0.04, "r²SCAN+rVV10": -0.05, "rev-vdW-DF2": 0.07}, "S-rich, with V from non-magnetic bcc V": {"HSE06": -2.71, "r²SCAN+rVV10": -2.6, "rev-vdW-DF2": -2.42}}, "charge_with_the_Fermi_level_at_mid_gap": {"HSE06": "-1", "screened hybrid": "-1", "r²SCAN+rVV10": "-1", "rev-vdW-DF2": "-1"}, "charges_stable_within_the_gap": {"HSE06": [0, -1], "screened hybrid": [1, 0, -1]}, "charge_transition_levels": [{"transition": "(+1/0)", "caution": "Some of these results are doubtful; see the notes after them.", "from_the_vacuum_eV": {"HSE06": -6.27, "screened hybrid": -6.28, "r²SCAN+rVV10": -6.26, "rev-vdW-DF2": -6.21, "r²SCAN+rVV10 in the large cell": -6.29}, "above_the_valence_band_eV": {"HSE06": -0.15, "screened hybrid": 0.15, "r²SCAN+rVV10": -0.31, "rev-vdW-DF2": -0.29, "r²SCAN+rVV10 in the large cell": -0.34}, "below_the_conduction_band_eV": {"HSE06": 2.51, "screened hybrid": 2.77, "r²SCAN+rVV10": 2.28, "rev-vdW-DF2": 2.15, "r²SCAN+rVV10 in the large cell": 2.31}, "notes_on_the_results": {"caution": ["The defect overlaps its images, so this value depends on the cell's size. In r²SCAN+rVV10 it moves by -0.14 eV from Γ to the zone's boundary. At the charge +1, r²SCAN+rVV10 has another shape or spin than HSE06, and rev-vdW-DF2 starts from that. At the charge +1 the carrier is lower when spread over the cell in r²SCAN+rVV10, where a higher state that holds it is counted."]}}, {"transition": "(0/-1)", "caution": "Some of these results are doubtful; see the notes after them.", "from_the_vacuum_eV": {"HSE06": -5.36, "screened hybrid": -5.38, "r²SCAN+rVV10": -5.33, "rev-vdW-DF2": -5.41, "r²SCAN+rVV10 with spin–orbit coupling": -5.27, "r²SCAN+rVV10 in the large cell": -5.32}, "above_the_valence_band_eV": {"HSE06": 0.76, "screened hybrid": 1.05, "r²SCAN+rVV10": 0.63, "rev-vdW-DF2": 0.52, "r²SCAN+rVV10 with spin–orbit coupling": 0.45, "r²SCAN+rVV10 in the large cell": 0.63}, "below_the_conduction_band_eV": {"HSE06": 1.61, "screened hybrid": 1.88, "r²SCAN+rVV10": 1.35, "rev-vdW-DF2": 1.34, "r²SCAN+rVV10 with spin–orbit coupling": 1.26, "r²SCAN+rVV10 in the large cell": 1.34}, "notes_on_the_results": {"caution": ["In r²SCAN+rVV10 with spin–orbit coupling a carrier spreads over the cell, unlike in HSE06."]}}], "agreement_of_the_methods": "HSE06, r²SCAN+rVV10 and rev-vdW-DF2 all put the formation energy from the elements within 0.15 eV of zero. HSE06, screened hybrid, r²SCAN+rVV10 and rev-vdW-DF2 agree on its charge at mid-gap. From the vacuum, the 4 functionals' (+1/0) levels span 0.07 eV, or 3% of HSE06's gap. From the vacuum, the 4 functionals' (0/-1) levels span 0.08 eV, or 3% of HSE06's gap.", "states": [{"charge": 1, "method": "HSE06", "net_spin_μB": 2, "structure": "One V lies on a site of W, with 6 S at 2.36 (×4) and 2.38 (×2) Å and 6 W at 3.13 (×2), 3.18 (×2) and 3.22 (×2) Å.", "largest_moments_μB": ["V 0.98", "W 0.13", "W 0.13", "W 0.13", "W 0.13"], "Bader_charges_e": ["V +1.45"], "one_electron_levels_in_the_gap_eV": {"HSE06": ["1.84: up, empty, 48% on W, 27% on V, 25% on S", "2.22: up, empty, 44% on W, 28% on V, 27% on S", "0.35: down, empty, 59% on W, 31% on S, 10% on V", "0.59: down, empty, 48% on W, 38% on S, 14% on V"]}, "charge_correction_eV": 0.74, "nearest_atoms": ["V 0.00 0.00 0.00", "S 0.00 1.84 1.51", "S 0.00 1.84 -1.51", "S 1.57 -0.87 1.52", "S 1.57 -0.87 -1.52", "S -1.57 -0.87 1.52", "S -1.57 -0.87 -1.52", "W -1.58 -2.71 0.00", "W 1.58 -2.71 0.00", "W -3.18 0.00 0.00", "W 3.18 0.00 0.00", "W -1.58 2.81 0.00", "W 1.58 2.81 0.00"], "next_states_found": [{"higher_by_eV": {"HSE06": 0.16}, "net_spin_μB": 0, "structure": "One V lies 0.09 Å sideways from a site of W, with 6 S at 2.30 (×2) and 2.37 (×4) Å and 6 W at 3.07 (×2), 3.15 (×2) and 3.28 (×2) Å."}]}, {"charge": 0, "method": "HSE06", "net_spin_μB": 1, "structure": "One V lies on a site of W, with 6 S at 2.36 Å and 6 W at 3.16 (×4) and 3.18 (×2) Å.", "largest_moments_μB": ["V 0.68", "W 0.07", "W 0.07"], "Bader_charges_e": ["V +1.45"], "one_electron_levels_in_the_gap_eV": {"HSE06": ["2.04: up, empty, 53% on W, 24% on V, 23% on S", "0.59: down, empty, 47% on W, 39% on S, 14% on V"], "r²SCAN+rVV10 with spin–orbit coupling": ["0.05: filled"]}, "nearest_atoms": ["V 0.00 0.00 0.00", "S 1.55 -0.90 1.52", "S 1.55 -0.90 -1.52", "S -1.58 -0.90 -1.51", "S -0.01 1.81 -1.51", "S -1.58 -0.90 1.51", "S -0.01 1.81 1.51", "W 3.16 0.00 0.00", "W 1.58 -2.74 0.00", "W 1.57 2.75 0.00", "W -1.60 -2.73 0.00", "W -1.59 2.76 0.00", "W -3.18 -0.01 0.00"]}, {"charge": -1, "method": "HSE06", "net_spin_μB": 0, "structure": "One V lies on a site of W, with 6 S at 2.34 Å and 6 W at 3.15 Å.", "Bader_charges_e": ["V +1.45"], "one_electron_levels_in_the_gap_eV": {"HSE06": ["0.14 (×3): filled, 57% on W, 32% on S, 11% on V"], "r²SCAN+rVV10 with spin–orbit coupling": ["0.00 (×2): filled"]}, "charge_correction_eV": 0.8, "nearest_atoms": ["V 0.00 0.00 0.00", "S 0.00 1.78 1.53", "S -1.54 -0.89 1.53", "S -1.54 -0.89 -1.53", "S 0.00 1.78 -1.53", "S 1.54 -0.89 1.53", "S 1.54 -0.89 -1.53", "W 1.58 2.73 0.00", "W -1.58 2.73 0.00", "W 1.58 -2.73 0.00", "W 3.15 0.00 0.00", "W -3.15 0.00 0.00", "W -1.58 -2.73 0.00"]}], "run_times": ["r²SCAN+rVV10 single point in our DFT code (48 atoms): 13 s on 4 vCPUs (AMD EPYC).", "r²SCAN+rVV10 rough relaxations of the search, up to eight in turn, in our DFT code, 16 runs (48 atoms): 32 to 1,087 s each on 4 vCPUs (AMD EPYC, Intel Xeon).", "relaxations with a learned potential, and not DFT (48 atoms): 6 s on one shared H100.", "relaxations with the learned potential PET-MAD, and not DFT (48 atoms): 141 s on 16 vCPUs (AMD EPYC).", "r²SCAN+rVV10 single point in our DFT code, 5 runs (108 atoms): 21 to 52 s each on 16 vCPUs (AMD EPYC).", "r²SCAN+rVV10 relaxation in our DFT code, 6 runs (108 atoms): 27 to 101 s each on 16 vCPUs (AMD EPYC).", "HSE06 single point in our DFT code (108 atoms): 15 s on one H200.", "HSE06 relaxation in our DFT code, 4 runs (108 atoms): 11 to 22 s each on one H200.", "HSE06 relaxation in our DFT code (108 atoms): 631 s on 16 vCPUs (Intel Xeon).", "HSE06 search for a lower electronic state in our DFT code, 2 runs (108 atoms): 35 to 48 s each on one H200.", "HSE06 search for a lower electronic state in our DFT code, 2 runs (108 atoms): 44 to 72 s each on one H100.", "r²SCAN+rVV10 search for a lower electronic state in our DFT code, 3 runs (108 atoms): 138 to 284 s each on 16 vCPUs (AMD EPYC).", "screened hybrid single point in our DFT code (108 atoms): 20 s on one H200.", "screened hybrid single point with a search for a lower electronic state in our DFT code, 2 runs (108 atoms): 47 to 83 s each on one H200.", "rev-vdW-DF2 single point in our DFT code (108 atoms): 19 s on 16 vCPUs (AMD EPYC).", "rev-vdW-DF2 relaxation with a search for a lower electronic state in our DFT code, 3 runs (108 atoms): 41 to 172 s each on 16 vCPUs (AMD EPYC).", "r²SCAN+rVV10 spin–orbit single point in our DFT code (108 atoms): 9 s on one H200.", "r²SCAN+rVV10 spin–orbit single point with a search for a lower electronic state in our DFT code, 2 runs (108 atoms): 17 to 18 s each on one H100.", "r²SCAN+rVV10 single point in our DFT code (243 atoms): 12 s on one H100.", "r²SCAN+rVV10 relaxation in our DFT code, 3 runs (243 atoms): 14 to 31 s each on one H200.", "screened hybrid single point with a search for a lower electronic state in our DFT code (108 atoms): 76 s on one H100.", "r²SCAN+rVV10 spin–orbit single point with a search for a lower electronic state in our DFT code (108 atoms): 27 s on one H200."]}